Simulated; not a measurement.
{"formula": "Cs3PrDy2S6", "space_group": "C2/m", "property": "Bader charges", "method": {"name": "r²SCAN+rVV10, with Bader's analysis of the density", "program": "our DFT code", "known_error": "In our tests on ten compounds of lanthanides with 4f in the core, our DFT code's charge on the lanthanide was 0.03 to 0.08 e higher than VASP's, and no other element's differed by more."}, "notes": ["A Bader charge is not an oxidation state: in a salt it's usually smaller, and in an alloy it also counts how the atoms share the space.", "Our own script averages the atoms' charges, and gives any maximum of the density on a bond between two like atoms of a non-metal or metalloid to those atoms.", "The remaining notes are on the crystal's structure and ground state.", "Pr and Dy are calculated as trivalent, with their 4f electrons held in the core, so those moments and levels are left out. Their PAW files are pslibrary's, regenerated with an added f projector that was set by agreement with VASP.", "The gap in r²SCAN+rVV10 is usually too narrow, but the 4f levels that are left out, above all Pr's and Tb's, can really lie inside a wide gap, and make the real one narrower still."], "structure": {"cell": {"a": 7.13, "b": 12.35, "c": 8.38, "beta": 106.48}, "sites": [["Cs", "2a", 0, 0, 0], ["Cs", "4g", 0, 0.3353, 0], ["Pr", "2d", 0, 0.5, 0.5], ["Dy", "4h", 0, 0.1668, 0.5], ["S", "4i", 0.2171, 0, 0.6845], ["S", "8j", 0.234, 0.3278, 0.6854]], "relaxed_in": "r²SCAN+rVV10", "starting_structure": "a calculated one from the Alexandria database"}, "values": {"mean_charges_e": {"Cs": 0.79, "Pr": 1.97, "Dy": 1.97, "S": -1.38}, "mean_basin_volumes_Å3": {"Cs": 35.5, "Pr": 19.9, "Dy": 16.0, "S": 32.5}}, "ground_state": {"method": "r²SCAN+rVV10", "program": "our DFT code", "energy_above_hull_meV_per_atom": 7, "magnetic_order_without_4f_moments": "none"}, "run_times": {"this_property": ["Our DFT code, r²SCAN+rVV10 single point with Bader charges (12 atoms, 108 k-points): 18 s on 16 vCPUs (Intel Xeon)."]}}